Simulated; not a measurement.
{"fragment": "Ir(EtCp)(chd)", "formula": "IrC13H17", "abbreviations": {"EtCp": "ethylcyclopentadienyl, C7H9", "chd": "1,3-cyclohexadiene, C6H8"}, "face": "Ir(111)", "about": "Part of a network of reactions for the thermal atomic layer deposition of Ir on itself. The slab was cut from the crystal at rev-vdW-DF2's lattice (a = 3.859 Å), and is 11.1 Å thick, with its lowest 67% of atoms held. In rev-vdW-DF2's tests of this slab with Cl, CO and an adatom, a finer k-mesh than the energies' moved an energy of adsorption by up to 0.02 eV (1.0%), a wider cell (where the site was the same) by 0.05 eV (2.3%), and more held layers by 0.06 eV (2.9%), where the percentages are of those energies' mean size.", "method": "Plane-wave PAW DFT. rev-vdW-DF2 made the structures and vibrations, from starts that learned potentials proposed, and r²SCAN+rVV10, optB88-vdW and RPBE are single points on those structures. optB88-vdW is close kin to rev-vdW-DF2, so their agreement shows little, and RPBE has no dispersion, so it binds large fragments too weakly. A star marks what is adsorbed. Each fragment is alone in its cell on a clean face, where a film that grows is crowded and rough. Energies are electronic, with no zero-point energy unless they say so. The slab is Ir150, with its lowest 100 atoms held, in a cell of 1.61 nm² by 32.5 Å, with a dipole correction. Its k-mesh is 2×2 shifted for structures and 3×3 shifted for energies, which are extrapolated from a Gaussian smearing of 0.2 eV. Each energy had a search for lower electronic states. rev-vdW-DF2's also tested for a magnet, and the other methods have spin only where it found one. Free molecules and solids were relaxed in rev-vdW-DF2 too, in cells and meshes of their own, and each method has one cutoff for them and the slab. Atoms count as bonded within 1.22 times the sum of their covalent radii plus 0.1 Å, and hollows of different stacking aren't told apart. Wavenumbers are with the slab held still, so by the reduced mass the stretch of a bond to one of its atoms is too low, by up to about half where that atom is much the lighter.", "search": "The learned potential PET-MAD relaxed 112 starts, which were made by bringing the free molecule down onto the face, so a form that lies behind a barrier isn't among them. It then tried 96 changes to the lowest. Another learned potential relaxed 144 more starts. DFT relaxed 4 of the proposed structures. Its metal stayed off the slab. ", "known_errors": ["Against 9 binding energies of H, O and small molecules on Ru, Rh and Ir, derived from measurements, the mean absolute error was 0.33 eV (29% of the mean size) in rev-vdW-DF2, 0.49 (43%) in r²SCAN+rVV10, 0.33 (29%) in optB88-vdW and 0.29 (25%) in RPBE. In rev-vdW-DF2, all of them were too strong. RPBE's error is mostly that of NH₃ and two alkanes, which it binds too weakly or not at all. In rev-vdW-DF2, 7 differences between them of over 0.2 eV (0.61 on average) were 25% off, and 100% had the right sign. So rev-vdW-DF2 missed our pass mark (0.2 eV and 25%, with differences under 50% off and 85% right in sign). Trends between faces are barely tested. No measured case had a halogen, a precursor or a large ligand, or was on Mo or a compound.", "In all 26 whole reactions that were checked against tabulated enthalpies (of metal halides, carbonyls and RuO₄), all four methods put the way from the gaseous precursor to the film too far uphill, by a mean 1.6 to 1.9 eV a molecule (47% to 57% of the mean size). Their spread doesn't show this error, and how it's shared among the steps is unknown.", "A random 75 early fragments were searched again, about three times as hard and from another seed. In rev-vdW-DF2 that found a state over 0.1 eV lower (3% of a mean formation energy) in 6 of them, by at most 0.8 eV. The larger ones among them had had about 50 to 65 starts on PET-MAD, where later ones have 112."], "adsorption_energy_eV": {"reaction": "Ir(EtCp)(chd)(g) → Ir(EtCp)(chd)*", "rev-vdW-DF2": -1.29, "r²SCAN+rVV10": -1.71, "optB88-vdW": -1.39, "RPBE": 0.55, "range": "2.26 eV, 183% of their mean size (0.42 eV without RPBE)", "signs": "differ, but only by RPBE's"}, "formation_energy_eV": {"reaction": "Ir(solid) + 13 CH4(g) → Ir(EtCp)(chd)* + 17.5 H2(g)", "rev-vdW-DF2": 12.9, "r²SCAN+rVV10": 14.18, "optB88-vdW": 12.8, "RPBE": 16.42, "range": "3.62 eV, 26% of their mean size (1.38 eV without RPBE)", "signs": "agree"}, "desorption": {"about": "Whole, by detailed balance with an ideal gas, assuming that every collision sticks with no barrier, on 15 sites a nm². It may react sooner. The adsorbate's atoms vibrate harmonically on a rigid slab, with imaginary modes and those under 50 cm⁻¹ raised to that, which understates the entropy of what is loosely bound.", "°C": [200, 300, 400], "rev-vdW-DF2_zero_point_change_on_adsorbing_eV": -0.06, "free_energy_of_adsorption_at_10_Pa_eV": {"rev-vdW-DF2": [0.13, 0.43, 0.73], "r²SCAN+rVV10": [-0.3, 0.0, 0.3], "optB88-vdW": [0.02, 0.32, 0.62]}, "log10_rate_constant_per_s": {"rev-vdW-DF2": [5.0, 7.3, 9.0], "r²SCAN+rVV10": [0.5, 3.6, 5.8], "optB88-vdW": [3.9, 6.4, 8.2], "range": [4.5, 3.7, 3.2]}, "unbound_at_this_structure_or_too_weakly_bound_for_a_rate_in": ["RPBE"]}, "in_rev-vdW-DF2": {"bonded": "C to 1 Ir", "bonds_to_the_slab_Å": {"C22–Ir(s)": [2.12]}, "own_bonds_Å": {"C2–C6": 1.53, "Ir1–C9": 2.22, "C6–C9": 1.5, "Ir1–C10": 2.28, "C9–C10": 1.43, "Ir1–C12": 2.24, "C10–C12": 1.43, "Ir1–C14": 2.2, "C12–C14": 1.44, "Ir1–C16": 2.15, "C9–C16": 1.46, "C14–C16": 1.44, "Ir1–C18": 2.14, "Ir1–C20": 2.14, "C18–C20": 1.43, "Ir1–C22": 2.43, "C20–C22": 1.49, "Ir1–H23": 1.84, "C22–H23": 1.25, "C22–C24": 1.54, "C24–C27": 1.53, "Ir1–C30": 2.14, "C18–C30": 1.44, "C27–C30": 1.51}, "bader_charge_e": 0.43, "bader_charges_e": {"Ir1": 0.57, "C2": 0.03, "C6": 0.07, "C9": -0.06, "C10": -0.09, "C12": -0.09, "C14": -0.1, "C16": -0.11, "C18": -0.1, "C20": -0.11, "C22": -0.13, "C24": 0.04, "C27": 0.06, "C30": -0.09}, "work_function_eV": {"clean": 5.75, "with_it": 3.92}, "d_band_centre_of_the_bonded_atoms_when_clean_eV": -2.13, "largest_move_of_a_slab_atom_Å": 0.19, "wavenumbers_cm-1": "24 32 42 55 64 76 97 119 152 165 199 222 226 248 272 325 347 369 389 416 443 461 518 564 582 611 622 629 711 762 783 810 816 822 844 855 869 882 887 889 912 922 965 975 995 1003 1007 1026 1037 1042 1045 1054 1086 1136 1146 1179 1189 1215 1242 1245 1277 1296 1299 1314 1338 1351 1366 1369 1384 1389 1395 1417 1434 1435 1445 1450 1787 2828 2912 2913 2933 2942 2949 2961 3004 3021 3030 3033 3059 3071 3086 3124 3161", "poses_and_their_eV_above_it_on_the_structures_mesh": [["C to 1 Ir", 0.0], ["C to 1 Ir", 0.06], ["C to 1 Ir (×2)", 0.09]], "structure_Å": "Ir1 0.00 0.00 3.96; C2 3.01 2.39 3.90; H3 3.09 1.39 3.45; H4 4.01 2.70 4.23; H5 2.70 3.09 3.10; C6 2.02 2.40 5.07; H7 1.97 3.42 5.49; H8 2.38 1.75 5.88; C9 0.62 2.00 4.70; C10 -0.04 2.23 3.45; H11 0.40 2.66 2.56; C12 -1.37 1.72 3.55; H13 -2.09 1.70 2.74; C14 -1.59 1.22 4.88; H15 -2.52 0.81 5.27; C16 -0.34 1.36 5.58; H17 -0.15 1.08 6.62; C18 1.54 -1.41 4.41; H19 2.40 -1.08 4.99; C20 1.48 -1.21 3.00; H21 2.32 -0.78 2.45; C22 0.28 -1.75 2.30; H23 -0.68 -1.00 2.58; C24 -0.16 -3.10 2.91; H25 -1.03 -3.50 2.35; H26 0.67 -3.80 2.74; C27 -0.49 -2.98 4.39; H28 -1.57 -2.81 4.54; H29 -0.25 -3.93 4.91; C30 0.30 -1.85 5.01; H31 0.23 -1.77 6.10; Ir(s) 0.23 -1.61 0.19"}, "run_times": ["a search for a fragment's poses with the learned potential PET-MAD (181 atoms): 1,815 s on 16 vCPUs (AMD EPYC).", "relaxations with a learned potential, and not DFT (181 atoms): 44 s on one shared H100.", "rev-vdW-DF2 relaxation of a slab, 5 runs (150 to 181 atoms): 177 to 2,903 s each on 16 vCPUs (AMD EPYC).", "a run of the DFT code that needed more memory, 2 runs (150 to 181 atoms): 257 to 356 s each on 16 vCPUs (AMD EPYC).", "rev-vdW-DF2 single point on a slab, with a search for lower electronic states, 2 runs (150 to 181 atoms): 969 to 979 s each on 32 vCPUs (AMD EPYC, Intel Xeon).", "r²SCAN+rVV10 single point on a slab, with a search for lower electronic states, 2 runs (150 to 181 atoms): 796 to 1,057 s each on 16 vCPUs (AMD EPYC).", "optB88-vdW single point on a slab, with a search for lower electronic states, 2 runs (150 to 181 atoms): 234 to 325 s each on 16 vCPUs (AMD EPYC).", "RPBE single point on a slab, with a search for lower electronic states, 2 runs (150 to 181 atoms): 158 to 247 s each on 16 vCPUs (AMD EPYC).", "rev-vdW-DF2 single point on a slab, with a search for lower electronic states (150 atoms): 92 s on 16 vCPUs (AMD EPYC).", "rev-vdW-DF2 force constants of an adsorbate by finite differences in the DFT code, 6 runs (181 atoms): 2,262 to 3,157 s each on 16 vCPUs (AMD EPYC)."]}